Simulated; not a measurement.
{"formula": "Ta5FeRu6", "space_group": "Immm", "property": "Bader charges", "method": {"name": "r²SCAN, with Bader's analysis of the density", "program": "our DFT code", "known_error": "In our tests on over 100 crystals, our DFT code's and VASP's mean charges of an element differed by 0.01 e in the median, and by about 0.3 e at most, in perchlorates, where our DFT code's match a calculation with all the electrons."}, "notes": ["Sites are numbered by element in the order of the structure's list, and are given only where an element's atoms differ by 0.05 e or more.", "A Bader charge is not an oxidation state: in a salt it's usually smaller, and in an alloy it also counts how the atoms share the space.", "Our own script averages the atoms' charges, and gives any maximum of the density on a bond between two like atoms of a non-metal or metalloid to those atoms.", "Electrons between the atoms, as in an electride, count as an atom's unless the density has a maximum there.", "The values leave out spin–orbit coupling.", "The remaining notes are on the crystal's structure and ground state.", "r²SCAN puts the magnetic metals Cr, Fe and Co too low in energy beside many of their compounds, so one that has been made can seem unstable, most of all where that element is among its competing phases.", "r²SCAN can give a metal moments that are too large, or that the real one lacks, and can choose the wrong order."], "structure": {"cell": {"a": 4.286, "b": 6.744, "c": 12.76}, "sites": [["Ta", "2a", 0, 0, 0], ["Ta", "4i", 0, 0, 0.3553], ["Ta", "4j", 0.5, 0, 0.1783], ["Fe", "2d", 0.5, 0, 0.5], ["Ru", "4h", 0, 0.2754, 0.5], ["Ru", "8l", 0, 0.2347, 0.1674]], "relaxed_in": "r²SCAN", "starting_structure": "a calculated one from the Alexandria database"}, "values": {"mean_charges_e": {"Ta": 1.3, "Fe": 0.24, "Ru": -1.12}, "charges_of_unlike_sites_e": {"Ta1": 1.33, "Ta2": 1.28, "Ta3": 1.31}, "mean_basin_volumes_Å3": {"Ta": 13.1, "Fe": 12.2, "Ru": 17.8}}, "ground_state": {"method": "r²SCAN", "program": "our DFT code", "energy_above_hull_meV_per_atom": 37, "magnetic_order": "antiferromagnetic"}, "run_times": {"this_property": ["Our DFT code, r²SCAN single point with Bader charges (24 atoms, 288 k-points, spin-polarised): 1.8 min on 16 vCPUs (AMD EPYC)."]}}